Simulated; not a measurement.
{"formula": "CSO3ClF3", "space_group": "P2_1/c", "property": "Bader charges", "method": {"name": "r²SCAN+rVV10, with Bader's analysis of the density", "program": "our DFT code", "known_error": "In our tests on over 100 crystals, our DFT code's and VASP's mean charges of an element differed by 0.01 e in the median, and by about 0.3 e at most, in perchlorates, where our DFT code's match a calculation with all the electrons."}, "notes": ["Sites are numbered by element in the order of the structure's list, and are given only where an element's atoms differ by 0.05 e or more.", "A Bader charge is not an oxidation state: in a salt it's usually smaller, and in an alloy it also counts how the atoms share the space.", "Our own script averages the atoms' charges, and gives any maximum of the density on a bond between two like atoms of a non-metal or metalloid to those atoms.", "The remaining notes are on the crystal's structure and ground state.", "In a crystal of molecules, the gap in r²SCAN+rVV10 was typically 35 to 45% narrower than by G₀W₀ in our tests."], "structure": {"cell": {"a": 4.982, "b": 22.094, "c": 5.096, "beta": 111.99}, "sites": [["C", "4e", 0.2125, 0.068, 0.3238], ["S", "4e", 0.0204, 0.1613, 0.5206], ["Cl", "4e", 0.387, 0.1889, 0.8249], ["O", "4e", 0.1125, 0.6169, 0.8667], ["O", "4e", 0.1284, 0.713, 0.1285], ["O", "4e", 0.1457, 0.1298, 0.3035], ["F", "4e", 0.0269, 0.5351, 0.269], ["F", "4e", 0.3611, 0.0591, 0.1607], ["F", "4e", 0.3697, 0.052, 0.5875]], "relaxed_in": "r²SCAN+rVV10", "starting_structure": "a calculated one from the Materials Project"}, "values": {"mean_charges_e": {"C": 2.55, "S": 3.41, "Cl": -0.16, "O": -1.27, "F": -0.66}, "charges_of_unlike_sites_e": {"O1": -1.31, "O2": -1.31, "O3": -1.18}, "mean_basin_volumes_Å3": {"C": 1.8, "S": 5.3, "Cl": 28.3, "O": 16.5, "F": 14.6}}, "ground_state": {"method": "r²SCAN+rVV10", "program": "our DFT code", "energy_above_hull_meV_per_atom": 69, "magnetic_order": "none"}, "run_times": {"this_property": ["Our DFT code, r²SCAN+rVV10 single point with Bader charges (36 atoms, 80 k-points): 22 s on 16 vCPUs (AMD EPYC)."]}}